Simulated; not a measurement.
{"material": "amorphous Hf₄₅Ba₂₉Al₁₉Ta₇ oxide", "family": "amorphous high-κ oxides", "design": {"base": "Hf", "second": "Ba", "second_percent": 29, "third": "Ta", "third_percent": 7, "fourth": "Al", "fourth_percent": 19, "nitrogen": 0}, "nominal_atomic_percent": {"Al": 7.17, "Ba": 10.94, "Hf": 16.98, "O": 62.26, "Ta": 2.64}, "method": "One cell of this glass, which learned potentials quenched from the melt and DFT then relaxed. One cell's values scatter about the glass's. Springs kept the hot anions from pairing. So fast a quench leaves more disorder than a real glass has, and the composition may really crystallise or unmix. VASP then calculated the cells in r²SCAN+rVV10 at one k-point, without spin. A cell counts as relaxed if no force is over 0.15 eV/Å. A learned potential proposes how the ions follow a strain or a field, and directions in which it slides are pinned. That can leave one cell's modulus a fifth too high. The moduli are Voigt's averages, an upper bound. Neighbours are counted within 1.32 times the cation's usual distance to its three nearest anions, and their means are over the cations. The mean bond length averages each kind of bond's median. The formation energy is from the elements' crystals and molecules, whose runs had their own cutoff and k-meshes, with no correction. The electrons' responses are plain r²SCAN's. The spectrum is of independent electrons on a finer mesh, with the empty bands raised by HSE06's shift. Tauc's line is fitted where α is 30,000 to 200,000 per cm, and no gap is given where it ends well below the cells' lowest transitions. The index is at 633 nm, from ε∞ in a finite field, with that spectrum's dispersion.", "check_against_measurements": {"summary": "Against measurements on dense films and bulk glasses of oxides and oxynitrides, this method's mean error, and its root-mean-square error in a change, were: density 1% low and 5% (45 cases); Young's modulus 18% low and 21% (29 cases); index 1% high and 3% (34 cases); dielectric constant κ 3% low and 37% (76 cases); Tauc gap 13% low and 23% (31 cases, and 1 with no value). Over amorphous materials of all sorts, they were 1% high and 2% for 50 bond lengths, and 1% high and 13% for 53 coordination numbers. No formation energy or thermal conductivity was compared.", "properties": {"density": {"bar": "met", "least_change_taken_as_resolved": "12%"}, "Young's modulus": {"bar": "missed, with an error in a change of 21% (23% among films), against a bar of 11% and 64% for predicting no change", "least_change_taken_as_resolved": "26%"}, "refractive index": {"bar": "missed, with an error in a change of 4.1% among films, against a bar of 3.5% and 19% for predicting no change", "least_change_taken_as_resolved": "7%"}, "dielectric constant κ": {"bar": "missed, with an error in a change of 37% (45% among films), against a bar of 15% and 90% for predicting no change", "least_change_taken_as_resolved": "57%"}, "Tauc gap": {"bar": "missed, with an error in a change of 23%, against a bar of 9% and 39% for predicting no change", "least_change_taken_as_resolved": "26%"}, "mean bond length": {"bar": "missed, with an error in a change of 2.7% among films, against a bar of 2% and 22% for predicting no change", "least_change_taken_as_resolved": "4%"}, "mean coordination number": {"bar": "missed, with an error in a change of 13% (15% among films), against a bar of 10% and 69% for predicting no change", "least_change_taken_as_resolved": "17%"}}}, "atoms_in_the_cell": {"Al": 7, "Ba": 11, "Hf": 17, "O": 63, "Ta": 3}, "density_g_per_cm3": 6.827, "youngs_modulus_gpa": 79.301, "mean_coordination": 6.105, "mean_bond_length_angstrom": 2.296, "formation_energy_ev_per_atom": -3.462, "static_dielectric_constant": 15.043, "refractive_index": 1.905, "tauc_gap_ev": 5.331, "bulk_modulus_gpa": 71.399, "shear_modulus_gpa": 30.155, "electronic_dielectric_constant": 3.533, "hse06_gap_between_levels_at_gamma_ev": 5.121, "failures": [], "structure_from_the_learned_potential": {"cubic_cell_side_angstrom": 11.54, "positions_angstrom": {"Al": [[6.167, 4.192, 3.207], [11.188, 5.49, 2.749], [11.198, 2.567, 7.497], [0.046, 0.437, 9.425], [0.776, 5.13, 10.98], [6.102, 9.947, 5.267], [2.135, 3.331, 6.841]], "Ba": [[3.507, 10.823, 7.341], [2.965, 6.477, 7.678], [3.511, 11.221, 0.63], [8.402, 11.474, 7.74], [7.288, 7.783, 7.296], [9.256, 3.076, 4.805], [8.827, 5.129, 0.948], [3.868, 3.751, 0.928], [6.77, 9.399, 0.374], [5.271, 3.571, 6.766], [11.378, 2.194, 1.018]], "Hf": [[2.745, 5.407, 4.085], [6.135, 1.297, 3.362], [9.14, 7.957, 9.971], [7.97, 7.313, 3.738], [7.619, 1.231, 0.78], [1.5, 8.113, 10.737], [10.926, 7.518, 5.069], [11.018, 5.48, 8.188], [10.452, 10.009, 0.434], [8.789, 10.921, 3.189], [0.219, 8.886, 7.921], [2.58, 2.305, 9.544], [1.052, 10.284, 2.866], [5.719, 1.909, 9.704], [3.892, 7.213, 0.939], [11.328, 11.028, 5.902], [9.053, 3.229, 9.468]], "O": [[2.998, 6.95, 2.681], [9.573, 11.1, 4.94], [2.987, 4.621, 5.859], [1.663, 3.55, 10.892], [4.372, 9.946, 4.942], [0.712, 5.969, 4.101], [0.168, 9.081, 4.146], [8.815, 2.598, 11.437], [10.759, 1.467, 6.219], [7.404, 2.359, 8.588], [5.559, 5.955, 8.289], [0.846, 9.368, 0.863], [10.778, 0.037, 10.919], [9.961, 6.772, 3.153], [6.328, 10.126, 6.956], [8.254, 1.341, 2.826], [11.538, 5.425, 1.008], [6.699, 0.502, 10.663], [0.532, 4.118, 6.985], [1.722, 0.703, 2.169], [8.155, 9.072, 2.862], [0.814, 6.33, 9.576], [6.499, 3.017, 4.529], [5.235, 8.196, 2.22], [8.923, 7.078, 5.435], [6.868, 11.235, 4.352], [4.424, 1.486, 8.313], [9.277, 8.326, 0.374], [9.625, 6.865, 8.369], [1.974, 3.4, 3.278], [4.513, 4.73, 3.299], [2.298, 6.336, 11.532], [2.92, 9.559, 2.878], [10.399, 9.092, 6.409], [6.365, 2.961, 1.884], [3.558, 7.128, 5.095], [0.339, 6.979, 6.874], [10.715, 4.507, 10.045], [1.369, 9.827, 6.607], [1.159, 0.137, 4.497], [4.117, 1.39, 3.355], [7.272, 5.543, 3.099], [5.532, 3.834, 10.214], [8.615, 11.056, 0.945], [10.348, 3.943, 2.83], [4.033, 1.794, 10.917], [2.734, 2.048, 5.68], [3.082, 3.844, 8.284], [7.169, 7.318, 10.214], [6.007, 0.247, 1.671], [11.144, 10.908, 8.088], [10.497, 1.824, 9.008], [8.416, 9.526, 9.261], [5.264, 6.03, 0.107], [1.335, 1.961, 7.901], [2.063, 8.69, 8.94], [9.729, 3.882, 7.619], [11.14, 8.792, 10.05], [6.299, 8.225, 4.731], [1.714, 0.528, 10.015], [7.947, 4.885, 9.962], [3.424, 8.74, 11.356], [10.695, 10.882, 2.292]], "Ta": [[4.14, 8.405, 3.807], [2.354, 1.661, 3.867], [6.216, 5.625, 9.994]]}}, "structure_relaxed_by_dft": {"cubic_cell_side_angstrom": 11.519, "positions_angstrom": {"Al": [[6.166, 4.17, 3.2], [11.177, 5.514, 2.718], [11.161, 2.544, 7.471], [0.047, 0.428, 9.401], [0.78, 5.134, 10.94], [6.077, 9.929, 5.281], [2.122, 3.33, 6.836]], "Ba": [[3.424, 10.829, 7.316], [2.985, 6.509, 7.662], [3.532, 11.224, 0.674], [8.392, 11.467, 7.731], [7.32, 7.773, 7.282], [9.259, 3.054, 4.785], [8.806, 5.121, 0.947], [3.858, 3.796, 0.925], [6.758, 9.403, 0.349], [5.265, 3.578, 6.749], [11.359, 2.2, 1.005]], "Hf": [[2.737, 5.38, 4.088], [6.122, 1.288, 3.369], [9.126, 7.919, 9.971], [7.962, 7.293, 3.717], [7.608, 1.242, 0.787], [1.5, 8.112, 10.739], [10.905, 7.495, 5.055], [11.02, 5.461, 8.146], [10.413, 9.978, 0.432], [8.765, 10.892, 3.187], [0.18, 8.828, 7.93], [2.577, 2.304, 9.535], [1.04, 10.262, 2.855], [5.706, 1.9, 9.695], [3.907, 7.225, 0.924], [11.292, 10.958, 5.887], [9.025, 3.234, 9.433]], "O": [[3.04, 6.881, 2.661], [9.519, 11.028, 4.953], [2.978, 4.616, 5.869], [1.659, 3.547, 10.9], [4.352, 9.922, 4.946], [0.717, 5.98, 4.076], [0.144, 9.099, 4.173], [8.794, 2.607, 11.398], [10.718, 1.432, 6.206], [7.374, 2.367, 8.552], [5.578, 5.91, 8.22], [0.837, 9.352, 0.889], [10.787, 0.032, 10.91], [9.944, 6.784, 3.134], [6.304, 10.099, 6.975], [8.246, 1.336, 2.817], [11.512, 5.489, 0.975], [6.68, 0.487, 10.646], [0.503, 4.084, 6.918], [1.708, 0.705, 2.17], [8.117, 9.056, 2.844], [0.811, 6.333, 9.539], [6.523, 3.007, 4.52], [5.236, 8.202, 2.199], [8.905, 7.018, 5.419], [6.843, 11.218, 4.368], [4.381, 1.51, 8.315], [9.24, 8.267, 0.401], [9.667, 6.897, 8.339], [1.967, 3.402, 3.285], [4.51, 4.668, 3.335], [2.317, 6.332, 11.484], [2.899, 9.504, 2.884], [10.342, 9.034, 6.416], [6.36, 2.943, 1.872], [3.55, 7.096, 5.09], [0.359, 6.939, 6.839], [10.721, 4.483, 10.003], [1.33, 9.753, 6.588], [1.156, 0.131, 4.501], [4.106, 1.346, 3.376], [7.249, 5.536, 3.07], [5.59, 3.827, 10.22], [8.606, 11.038, 0.928], [10.341, 3.96, 2.794], [4.036, 1.83, 10.922], [2.734, 2.044, 5.69], [3.035, 3.868, 8.296], [7.127, 7.35, 10.125], [6.006, 0.235, 1.68], [11.119, 10.863, 8.074], [10.458, 1.806, 8.987], [8.456, 9.537, 9.302], [5.278, 6.053, 0.079], [1.318, 1.955, 7.896], [2.041, 8.698, 8.934], [9.691, 3.882, 7.587], [11.113, 8.765, 10.073], [6.281, 8.212, 4.716], [1.716, 0.525, 9.996], [7.989, 4.94, 9.928], [3.413, 8.761, 11.336], [10.661, 10.849, 2.303]], "Ta": [[4.151, 8.373, 3.807], [2.338, 1.652, 3.875], [6.226, 5.626, 9.947]]}}, "run_times": ["melt and quench on the learned potential PET-MAD-S 1.6 (with VASP's single points, to correct its pressure), 6 runs (100 to 101 atoms): 5,413 to 7,638 s each on 4 vCPUs (AMD EPYC, Intel Xeon).", "r²SCAN+rVV10 relaxation in VASP, 6 runs (100 to 101 atoms): 484 to 3,318 s each on 16 vCPUs (AMD EPYC, Intel Xeon).", "r²SCAN response to a field in VASP, 4 runs (100 to 101 atoms): 1,097 to 3,148 s each on 16 vCPUs (AMD EPYC, Intel Xeon).", "r²SCAN+rVV10 force constants in VASP, 4 runs (100 to 101 atoms): 679 to 946 s each on 16 vCPUs (AMD EPYC).", "r²SCAN+rVV10 elastic constants in VASP, 6 runs (100 to 101 atoms): 629 to 2,509 s each on 16 vCPUs (AMD EPYC).", "HSE06 levels in VASP, 4 runs (100 to 101 atoms): 142 to 418 s each on 16 vCPUs (AMD EPYC, Intel Xeon).", "r²SCAN optical spectrum in VASP, 4 runs (100 to 101 atoms): 549 to 1,081 s each on 16 vCPUs (AMD EPYC, Intel Xeon)."]}